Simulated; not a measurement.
{"formula": "ScHfFeRu", "space_group": "F-43m", "property": "Mössbauer parameters", "of": {"nucleus": "99Ru"}, "method": {"name": "r²SCAN", "program": "dft", "known_error": "In our tests its isomer shifts missed 11 measured ones by 0.06 mm/s on average, of a range of 1.9."}, "notes": ["The parameters are for atoms at rest. Velocities are for the γ ray of 89.4 keV. The coupling is eQVzz, for the excited level's tabulated quadrupole moment Q of +231 mb (Stone, IAEA, INDC(NDS)-0833, 2021).", "The hyperfine field rests on the calculated magnetic order, leaves out its orbital and dipolar parts, which can be as large, and isn't given as a value. In our tests on two oxides, with parallel spins, it was 0.9 and 2.9 times the measured one.", "The isomer shift is against Ru metal, from the density at the nucleus by a straight line that is fitted to the measured shifts of 11 sites. Four of those are complex ions, which we calculated in salts of our own choice. We haven't compared this nucleus's calculated couplings with measured ones.", "Spin–orbit coupling is left out, which can move the gradients at and beside Hf. In our tests it moved some heavy elements' by next to nothing, and Bi's in Bi₂Se₃ by over half.", "The gradients are those of the magnetic state, whose order, uneven filling of the orbitals or slight distortion can give a site a gradient or an asymmetry that the structure's symmetry forbids.", "The remaining notes are on the crystal's structure and ground state.", "r²SCAN puts the magnetic metals Cr, Fe and Co too low in energy beside many of their compounds, so one that has been made can seem unstable, most of all where that element is among its competing phases.", "r²SCAN can give a metal moments that are too large, or that the real one lacks, and can choose the wrong order."], "caution": "The crystal's structure or ground state is in some doubt; see the notes after the results.", "values": {"sites": {"Ru": {"isomer_shift_mm_per_s": 0.07, "quadrupole_coupling_mm_per_s": -0.02, "Vzz_1e21_V_per_m2": -0.27, "asymmetry": 0, "Vzz_axis": "along ⟨111⟩ (along its bonds to Hf and Sc)", "contact_hyperfine_field_T": null}}}, "structure": {"cell": {"a": 6.348}, "sites": [["Sc", "4a", 0, 0, 0], ["Hf", "4b", 0.5, 0.5, 0.5], ["Fe", "4c", 0.25, 0.25, 0.25], ["Ru", "4d", 0.75, 0.75, 0.75]], "relaxed_in": "r²SCAN", "starting_structure": "a calculated one from the Alexandria database"}, "ground_state": {"method": "r²SCAN", "program": "dft", "energy_above_hull_meV_per_atom": 154, "magnetic_order": "antiferromagnetic"}, "notes_on_the_results": {"notes": ["At Ru the calculation gives a contact hyperfine field of size 0.2 T.", "By Löwdin's projections, Ru's d orbitals hold 7.53 electrons, and dxy + dx²−y² − (dxz + dyz)/2 − dz² is +0.01, with z along the axis of Vzz. These counts move charge from anions to cations, so they compare only between sites with like neighbours, and to about 0.03 electron. A positive imbalance makes Vzz more positive, but uneven p orbitals, which aren't counted, often outweigh it.", "The structure's symmetry would allow no gradient at Ru, but the magnetic order, or a distortion too slight to be shown, breaks that symmetry.", "The remaining notes are on the crystal's structure and ground state.", "In its magnetic order, a distortion strains the crystal by up to 0.3%, which is averaged out in the structure that is given."]}, "run_times": {"this_property": ["r²SCAN single point with electric field gradients, 6 runs (8 atoms, spin-polarised): from 27 s (1,372 k-points) to 85 s (2,916 k-points) on 16 vCPUs, summing to 4.9 min.", "r²SCAN single point, 2 runs (8 atoms, 864 k-points, spin-polarised): 42 to 51 s each on 16 vCPUs (Intel Xeon).", "Together these used 1.7 vCPU-hours."]}}